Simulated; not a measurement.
{"guest": "Sn", "face": "Rh(211)", "about": "Sn in place of Rh, from the face inwards. That bears on whether it gathers at the face of a growing film of Rh, or is buried in it. The face was cut from the crystal with a = 3.81 Å. It has (111) terraces three atoms wide, between (100) steps. In r²SCAN+rVV10 a thinner clean slab has a lower magnetic state, which isn't used.", "method": "Plane-wave PAW DFT in VASP 6.6.1, with its usual datasets at 450 eV. rev-vdW-DF2 made the structures, from the proposals of the learned potential PET-MAD. RPBE, BEEF-vdW and r²SCAN+rVV10 are single points on those, with all lengths scaled to each one's own lattice. The face is an ideal one, in a small cell with no other defect, and energies are electronic unless they say otherwise. The slab is Rh56, 10.0 Å thick with its lowest 16 atoms held, in a cell of 0.71 nm² by 23.6 Å. Its k-mesh is 3×3 for structures and 4×4 shifted for energies, which are extrapolated from a Gaussian smearing of 0.2 eV, and have a dipole correction. The slab's runs have no spin, and each state was tested for a magnet from one start in rev-vdW-DF2. Against rev-vdW-DF2's, lengths are +1.2% in RPBE, +1.2% in BEEF-vdW, -0.3% in r²SCAN+rVV10. The guest is counted from solid α-Sn, and the atom that it replaces from solid Rh.", "search": "One Rh atom was replaced in each of 4 of its planes. At each site, PET-MAD relaxed 32 starts up to 1.5 Å off the site, and DFT the lowest one or two that stayed within 2.4 Å of it and left the other atoms on theirs. Any structure in which whole planes of the film had slid was set aside, even if lower, since these values are for the unfaulted film. The guest may be lower between the atoms, on top of the face, or where a neighbour has filled the site, none of which is sought here, and nor is any barrier.", "known_errors": ["Our check against measurements, mostly quoted ones, had only lone atoms in pure metals, with no halogen and only two on a lattice site. It added the interstitials' zero-point energies. For the deepest H's energy against the enthalpy of solution in the bulk, in 14 cases (H), rev-vdW-DF2 was off by a mean 0.11 eV (24% of their mean size), and by 21% in the changes between them, which met our mark. The first figure is 42% in RPBE, 52% in BEEF-vdW and 23% in r²SCAN+rVV10. For the face's state against the deepest, beside the enthalpy of segregation, in 15 cases (C, S, Si and H), rev-vdW-DF2 was off by a mean 0.29 eV (23% of their mean size), and by 56% in the changes between them, which missed our mark. The first figure is 25% in RPBE, 25% in BEEF-vdW and 30% in r²SCAN+rVV10. Those on a lattice site were off by 0.70 eV (50%) and 0.75 eV (79%), against measurements that we had marked beforehand as weak.", "In random samples, the differences between a case's states and tops moved by a mean 0.01 eV (1% of their mean size) and at most 0.10 eV, in 174 cases, with two more k-points each way in rev-vdW-DF2. Lone atoms' formation energies then moved by a mean 0.01 eV (1% of their mean size) and at most 0.14 eV, in 171 cases. The Bader charges' grid wasn't tested.", "Our DFT code, a second code with its own datasets, differed on the energies between states and tops by a mean 0.02 eV (1% of their mean size) and at most 0.14 eV, in 122 cases, and in r²SCAN+rVV10 by a mean 0.02 eV (1% of their mean size) and at most 0.15 eV, in 122 cases. It didn't repeat the formation energies.", "On lattice sites, a larger slab moved those differences in rev-vdW-DF2 by a mean 0.11 eV (13% of their mean size) and at most 0.53 eV, in 18 cases, and the formation energies by a mean 0.09 eV (5% of their mean size) and at most 0.59 eV, in 20 cases.", "Between the atoms, a larger slab moved those differences in rev-vdW-DF2 by a mean 0.08 eV (4% of their mean size) and at most 0.37 eV, in 9 cases, and the formation energies by a mean 0.05 eV (4% of their mean size) and at most 0.20 eV, in 9 cases.", "With three times the starts, on the same potential, 1 of 119 states and 1 of 15 tops were new or over 0.05 eV lower."], "sites": [{"site_under_the_outermost_atoms_Å": 0.0, "the_guest_lies": "in the site", "formation_energy_eV": {"rev-vdW-DF2": -2.5, "RPBE": -2.21, "BEEF-vdW": -2.3, "r²SCAN+rVV10": -2.62, "range": "0.41 eV, 17% of their mean size", "signs": "agree"}, "energy_over_that_at_4.5_Å_eV": {"rev-vdW-DF2": -2.15, "RPBE": -1.86, "BEEF-vdW": -1.81, "r²SCAN+rVV10": -2.14, "range": "0.34 eV, 17% of their mean size", "signs": "agree"}, "in_rev-vdW-DF2": {"move_off_the_site_Å": 0.3, "height_over_the_clean_face's_outermost_atoms_Å": 0.29, "nearest_neighbours_Å": {"Rh": [2.76, 2.76, 2.77, 2.83, 2.83, 2.85, 2.85]}, "bader_charge_e": 0.53, "largest_move_of_a_film_atom_Å": 0.06, "it_and_its_neighbours_Å": "Sn 0.00 0.00 0.29; Rh 1.66 2.19 0.02; Rh -1.81 -2.07 0.02; Rh 1.69 -1.38 -1.41; Rh -0.91 2.48 -0.72; Rh -2.62 0.39 -0.72; Rh 0.83 1.06 -2.22; Rh -0.87 -1.02 -2.22"}}, {"site_under_the_outermost_atoms_Å": 0.7, "the_guest_lies": "in the site", "formation_energy_eV": {"rev-vdW-DF2": -2.04, "RPBE": -1.82, "BEEF-vdW": -1.94, "r²SCAN+rVV10": -2.18, "range": "0.36 eV, 18% of their mean size", "signs": "agree"}, "energy_over_that_at_4.5_Å_eV": {"rev-vdW-DF2": -1.69, "RPBE": -1.48, "BEEF-vdW": -1.44, "r²SCAN+rVV10": -1.7, "range": "0.26 eV, 16% of their mean size", "signs": "agree"}, "in_rev-vdW-DF2": {"move_off_the_site_Å": 0.42, "height_over_the_clean_face's_outermost_atoms_Å": -0.32, "nearest_neighbours_Å": {"Rh": [2.71, 2.71, 2.73, 2.73, 2.77, 2.77, 2.98, 2.98, 3.03]}, "bader_charge_e": 0.66, "largest_move_of_a_film_atom_Å": 0.05, "it_and_its_neighbours_Å": "Sn 0.00 0.00 -0.32; Rh 0.94 -2.52 0.01; Rh 2.65 -0.41 0.01; Rh -0.76 2.38 -1.42; Rh -2.48 0.27 -1.42; Rh 1.85 2.03 -0.70; Rh -1.62 -2.21 -0.70; Rh 0.94 0.95 -2.98; Rh -0.75 -1.11 -2.98; Rh 1.81 -1.48 -2.23"}}, {"site_under_the_outermost_atoms_Å": 2.2, "the_guest_lies": "in the site", "formation_energy_eV": {"rev-vdW-DF2": -0.75, "RPBE": -0.73, "BEEF-vdW": -0.88, "r²SCAN+rVV10": -0.93, "range": "0.20 eV, 24% of their mean size", "signs": "agree"}, "energy_over_that_at_4.5_Å_eV": {"rev-vdW-DF2": -0.39, "RPBE": -0.38, "BEEF-vdW": -0.39, "r²SCAN+rVV10": -0.45, "range": "0.07 eV, 17% of their mean size", "signs": "agree"}, "in_rev-vdW-DF2": {"move_off_the_site_Å": 0.04, "height_over_the_clean_face's_outermost_atoms_Å": -2.19, "nearest_neighbours_Å": {"Rh": [2.66, 2.66, 2.7, 2.71, 2.73, 2.73, 2.75, 2.75, 2.75, 2.75, 2.78, 2.78]}, "bader_charge_e": 0.9, "largest_move_of_a_film_atom_Å": 0.09, "it_and_its_neighbours_Å": "Sn 0.00 0.00 -2.19; Rh -0.90 -1.05 0.08; Rh 0.85 1.09 0.08; Rh 1.71 -1.40 -3.75; Rh -1.73 1.41 -0.64; Rh 1.73 2.11 -2.20; Rh -1.72 -2.12 -2.20; Rh 0.86 1.07 -4.57; Rh -0.88 -1.06 -4.57; Rh -0.89 2.48 -2.99; Rh -2.60 0.37 -2.99; Rh 2.62 -0.35 -1.33; Rh 0.87 -2.49 -1.33"}}, {"site_under_the_outermost_atoms_Å": 4.5, "the_guest_lies": "in the site", "formation_energy_eV": {"rev-vdW-DF2": -0.35, "RPBE": -0.35, "BEEF-vdW": -0.49, "r²SCAN+rVV10": -0.49, "range": "0.14 eV, 33% of their mean size", "signs": "agree"}, "in_rev-vdW-DF2": {"move_off_the_site_Å": 0.03, "height_over_the_clean_face's_outermost_atoms_Å": -4.52, "nearest_neighbours_Å": {"Rh": [2.72, 2.72, 2.73, 2.73, 2.73, 2.73, 2.73, 2.74, 2.74, 2.75, 2.75, 2.75]}, "bader_charge_e": 0.84, "largest_move_of_a_film_atom_Å": 0.09, "it_and_its_neighbours_Å": "Sn 0.00 0.00 -4.52; Rh -0.86 2.46 -5.30; Rh -2.59 0.35 -5.30; Rh 1.74 -1.42 -6.08; Rh -0.84 -1.07 -6.89; Rh -0.84 -1.06 -2.15; Rh 0.88 1.04 -6.89; Rh 0.87 1.04 -2.15; Rh 2.59 -0.35 -3.72; Rh 0.87 -2.47 -3.72; Rh -1.73 -2.13 -4.53; Rh 1.74 2.12 -4.53; Rh -1.74 1.42 -2.93"}}], "run_times": ["rev-vdW-DF2 single points on a crystal at several volumes in VASP, 2 runs (1 to 2 atoms): 361 to 444 s each on 16 vCPUs (AMD EPYC).", "RPBE single points on a crystal at several volumes in VASP, 2 runs (1 to 2 atoms): 28 to 39 s each on 16 vCPUs (Intel Xeon).", "BEEF-vdW single points on a crystal at several volumes in VASP, 2 runs (1 to 2 atoms): 242 to 406 s each on 16 vCPUs (Intel Xeon).", "r²SCAN+rVV10 single points on a crystal at several volumes in VASP, 2 runs (1 to 2 atoms): 82 to 303 s each on 16 vCPUs (AMD EPYC).", "a search with the learned potential PET-MAD, 5 runs (56 atoms): 43 to 77 s each on 16 vCPUs (AMD EPYC, Intel Xeon).", "rev-vdW-DF2 relaxation of a slab in VASP, with the learned potential PET-MAD choosing the steps, 6 runs (56 atoms): 1,282 to 2,184 s each on 16 vCPUs (AMD EPYC).", "rev-vdW-DF2 single point on a slab in VASP, with Bader's charges by critic2, 5 runs (56 atoms): 820 to 1,363 s each on 16 vCPUs (AMD EPYC).", "RPBE, BEEF-vdW and r²SCAN+rVV10 single points on a slab in VASP, 5 runs (56 atoms): 3,254 to 6,988 s each on 16 vCPUs (AMD EPYC, Intel Xeon).", "rev-vdW-DF2 test for spin in VASP, 5 runs (56 atoms): 3,224 to 11,197 s each on 16 vCPUs (AMD EPYC, Intel Xeon)."]}